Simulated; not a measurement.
{"what": "the C 1s and Si 2p XPS lines at a defect", "defect": "interstitial H", "place": "4.9 Å into the 4H-SiC from interface 1, the Si face, (0001), of 4H-SiC under nitrided SiO₂", "stack": "nitrided SiO₂ on the polar faces of 4H-SiC", "series": ["XPS lines: interstitial H in a stack of nitrided SiO₂ on the polar faces of 4H-SiC, by its depth at interface 1, the Si face, (0001), of 4H-SiC under nitrided SiO₂"], "model": "The clean cell has 283 atoms and is 11.1 × 11.1 Å in the plane. It repeats 15 Å of 4H-SiC and 12 Å of amorphous SiO₂, with no vacuum. In the plane the 4H-SiC has r²SCAN's lattice constant (a = 3.078 Å). The film is one small, fully bonded network of about 2.3 g/cm³, which stands in for the glass. It has five N atoms near interface 1, but its band edges and permittivity are taken as the pure oxide's. Interface 1 has six Si–O and five Si–N bonds to the film, with one C adatom on three Si. Interface 2 has three C–Si and three C–O bonds to the film, with eight threefold N atoms in place of C. The cell is one of 48 networks that were annealed by switching bonds under a model of springs, with three H atoms on chosen sorts of site. The learned potential PET-MAD relaxed the lowest, and r²SCAN chose among eight for a low energy, a clean gap, a small field in the channel and a usual density. The cell was aged until 47 anneals and pushes with PET-MAD proposed nothing that r²SCAN put 0.01 eV lower. r²SCAN then relaxed its atoms and its period. A real interface has many local structures, and this is only one.", "method": "XPS binding energies by ΔSCF in VASP 6.6.1, with plane waves to 420 eV and PAW potentials, in the screened hybrid HSE06, the meta-GGA r²SCAN and the GGA PBEsol, each self-consistent. A binding energy is the total energy with one core electron taken from one atom, less the ground state's, with the atoms held. The valence electrons relax about the hole. The hole is spherical and has no spin, and the other core electrons are frozen, so there are no multiplets, spin–orbit splittings, satellites or widths. The structures were relaxed beforehand in our DFT code's HSE06. The runs have the one k-point (¼, ¼, ¼). The electron leaves the cell, and the hole's periodic images are removed by this study's own solution of Komsa and Pasquarello's model, with the layers' calculated optical permittivities. That leaves a lone hole at its nearest interface, with the thick layer on each side going on for ever, and with any layer of under 8.5 Å between them as it is. No layer has free carriers. The defect has the lowest form that a search found near its site, from starts that were built by rule or proposed by learned potentials. It's named as it was built, and its bonds show what it became. Only a few of the added and near atoms have a hole. Most near ones were picked for a bond to an added atom or for the largest change of their potential in our DFT code, so they aren't typical. Each charge has the spin that a search for lower electronic states found in our DFT code, and keeps it with the hole. Of the charges that stayed at the defect, those given are up to three that HSE06 has lowest as the Fermi level crosses the gap of 4H-SiC, with the one at its top, and the neutral one of a bare O vacancy. None under −4 was tried, and those over +4 only for some impurities and added protons. The defect's own images are removed by that model too, with static permittivities, and its cell is lined up with the clean stack at the far atoms. The PAW files are C, H, N, O and Si_GW. VASP's warning from BRMIX comes once, as a charged cell's run starts from neutral atoms' densities, and is harmless there. Where mixing didn't settle, a run went on by direct minimisation, and any error from FEXCP is that first try's.", "known_errors": "Against measurements, this study's HSE06 values (r²SCAN's at metals) were off on average by 0.32 eV (28.4%) in 55 shifts of atoms at interfaces or defects (with the right sign in 50 of the 51 of 0.3 eV or more), 0.33 eV (12.1%) in 16 shifts between layers (with the right sign in 16 of the 16 of 0.3 eV or more) and 0.42 eV (42% of a typical shift of 1 eV) in 38 lines counted from another element's or from a metal's Fermi level. Our marks are 25% with nine right signs in ten for each of the first two groups, and 0.5 eV for the third. By those, the first misses. Without GeO₂'s values, whose miss led us to change Ge's PAW file, the first group was 0.29 eV (26.6%) off, and the first misses. 49 more measured values have no calculated one. A measured peak's assignment to a bonding is itself often inferred, and some were measured on another shell, as Ga's and Ge's 3d. Of the shifts in the first two groups, Si's 36 were 0.20 eV (10.8%) off. As a test of the frozen core, HSE06's shifts between gas molecules were set against all-electron ΔSCF in PySCF: C 1s was, on average over 6 shifts, 0.09 eV (2%) off, mostly too large; Si 2p was, on average over 5 shifts, 0.26 eV (12%) too large. In r²SCAN, a cell of twice the area moved six shifts in three clean stacks by up to 0.04 eV (4% of a shift of 1 eV), and a 4 × 4 mesh of k-points by up to 0.01. A shift between two layers includes this model's interface dipole. Its error can only be judged from the band offsets, which have the functional's own error too. Over this study's defects the size checks average 0.02, 0.03 and 0.07 eV at charges 0, ±1 and ±2 (about 9, 3 and 6% of the initial-state changes), though far-reaching forms have none. At ±3 and ±4, where few have one, the correction for the defect's images averages 0.4 eV (25%). No higher charge has one, so those are the least sure. ", "conventions": "A shift is positive where the binding energy is higher, and counts from a layer's mean line in the clean stack: C 1s and Si 2p from that of the 4H-SiC. A mean line is that of the layer's regular inner atoms, with their mean initial state and the mean screening of up to three of them. A shift's initial-state part is that of the core's Kohn–Sham level in the ground state, and its final-state part is the rest, which comes from how the hole is screened. Each binding energy is calculated as a difference from the same line in a gas, and put on an absolute scale by the measured C 1s at 290.91 eV in CH₄ (as given in Huang, J. Chem. Theory Comput., 20, 7990, 2024) and Si 2p at 107.3 eV in SiH₄ (as given in Ozaki, arXiv:1607.05544, 2016). A shift uses no measured value. The valence edge of 4H-SiC is its bulk's, at the layer's middle in the clean stack, in each functional's own bands, and a crystal's includes spin–orbit coupling. Its distance from this cell's last filled level is our DFT code's, with r²SCAN's for PBEsol. A measurement from the Fermi level is higher by that level's height over the edge. An IAO charge is an atom's charge in our DFT code's intrinsic atomic orbitals, in HSE06, without the hole. Atoms keep their numbers in the clean stack. A depth counts from the plane that divides two layers, which an interface's own atoms can lie on either side of. Interface 1 is the Si face, (0001), of 4H-SiC under nitrided SiO₂. Interface 2 is the C face, (000-1), of 4H-SiC under nitrided SiO₂. Added atoms follow the last. A change is an atom's binding energy with the defect, less its own in the clean stack. Places in Å count from the defect's centre, with z across the layers. A size check is what a cell of twice the area, relaxed again, would add to a line's initial-state part, going by the potential at that atom in our DFT code's HSE06. The values don't include it.", "mean_lines_of_the_clean_stack": [{"line": "Si 2p", "layer": "4H-SiC", "inner_atoms": 60, "of_which_a_hole_counts_in_the_mean": 1, "shift_eV": "the zero", "Si 2p binding energy from the valence edge of 4H-SiC, eV": {"HSE06": 99.23, "r²SCAN": 99.57, "PBEsol": 99.78}, "standard_deviation_of_their_initial_state_shifts_in_PBEsol_eV": 0.13, "slope_of_the_layer's_initial_state_shifts_along_z_in_PBEsol_eV_per_nm": -0.12, "part of the line that is screening by the other layers, in the continuum model, eV": 0.04}, {"line": "C 1s", "layer": "4H-SiC", "inner_atoms": 60, "of_which_a_hole_counts_in_the_mean": 1, "shift_eV": "the zero", "C 1s binding energy from the valence edge of 4H-SiC, eV": {"HSE06": 281.51, "r²SCAN": 281.8, "PBEsol": 282.26}, "standard_deviation_of_their_initial_state_shifts_in_PBEsol_eV": 0.09, "slope_of_the_layer's_initial_state_shifts_along_z_in_PBEsol_eV_per_nm": -0.12, "part of the line that is screening by the other layers, in the continuum model, eV": 0.04}, {"line": "Si 2p", "layer": "amorphous SiO₂", "inner_atoms": 17, "of_which_a_hole_counts_in_the_mean": 3, "shift_eV": {"HSE06": 2.66, "r²SCAN": 2.72, "PBEsol": 2.51}, "Si 2p binding energy from the valence edge of 4H-SiC, eV": {"HSE06": 101.89, "r²SCAN": 102.29, "PBEsol": 102.29}, "standard_deviation_of_their_initial_state_shifts_in_PBEsol_eV": 0.18, "slope_of_the_layer's_initial_state_shifts_along_z_in_PBEsol_eV_per_nm": -0.11, "part of the line that is screening by the other layers, in the continuum model, eV": -0.16}], "the_same_atoms_in_the_clean_stack": [{"atom": "C122", "place": "3.9 Å into the 4H-SiC from interface 1", "bonds_angstrom": {"Si107": 1.859, "Si137": 1.868, "Si139": 1.883, "Si136": 1.89}, "iao_charge": -1.08, "C 1s shift, eV": {"HSE06": -0.22, "r²SCAN": -0.22, "PBEsol": -0.21}, "parts_of_PBEsol's_shift_eV": {"initial_state": -0.24, "final_state": 0.03}}, {"atom": "Si136", "place": "3.2 Å into the 4H-SiC from interface 1", "bonds_angstrom": {"C121": 1.889, "C131": 1.889, "C122": 1.89, "C151": 1.987}, "iao_charge": 1.05, "Si 2p shift, eV": {"HSE06": 0.21, "r²SCAN": 0.2, "PBEsol": 0.2}, "parts_of_PBEsol's_shift_eV": {"initial_state": 0.22, "final_state": -0.02}}, {"atom": "Si107", "place": "5.8 Å into the 4H-SiC from interface 1", "bonds_angstrom": {"C122": 1.859, "C91": 1.873, "C94": 1.874, "C92": 1.904}, "iao_charge": 1.06, "Si 2p shift, eV": {"HSE06": -0.1, "r²SCAN": -0.1, "PBEsol": -0.09}, "parts_of_PBEsol's_shift_eV": {"initial_state": -0.09, "final_state": 0.0}}], "with_the_defect": [{"charge": "+1", "net_spin_moment_mu_B": 0, "Fermi levels at which our DFT code's HSE06 has it lowest of the charges that stayed at the defect, in eV over the valence edge of 4H-SiC where that layer comes nearest, in a gap of 3.13 eV": [0.0, 1.96], "place": "4.5 Å into the 4H-SiC from interface 1", "new_bonds_angstrom": {"Si107–H284": 1.79, "C122–H284": 1.1}, "atoms_with_a_hole": [{"atom": "C122", "which": "bonded to the added H", "place": "3.9 Å into the 4H-SiC from interface 1", "bonds_angstrom": {"H284": 1.103, "Si139": 1.922, "Si136": 1.936, "Si137": 1.963}, "iao_charge": -0.98, "C 1s shift, eV": {"HSE06": 1.55, "r²SCAN": 1.56, "PBEsol": 1.41}, "parts_of_PBEsol's_shift_eV": {"initial_state": 1.41, "final_state": 0.0}, "change_eV": {"HSE06": 1.78, "r²SCAN": 1.78, "PBEsol": 1.63}, "parts_of_PBEsol's_change_eV": {"initial_state": 1.64, "final_state": -0.01}, "size_check_eV": 0.02}, {"atom": "Si136", "which": "2.1 Å from the defect's centre", "place": "3.1 Å into the 4H-SiC from interface 1", "bonds_angstrom": {"C121": 1.877, "C131": 1.887, "C122": 1.936, "C151": 1.939}, "iao_charge": 1.06, "Si 2p shift, eV": {"HSE06": 0.86, "r²SCAN": 0.83, "PBEsol": 0.78}, "parts_of_PBEsol's_shift_eV": {"initial_state": 0.83, "final_state": -0.05}, "change_eV": {"HSE06": 0.64, "r²SCAN": 0.63, "PBEsol": 0.58}, "parts_of_PBEsol's_change_eV": {"initial_state": 0.61, "final_state": -0.03}, "size_check_eV": 0.03}, {"atom": "Si107", "which": "bonded to the added H", "place": "5.9 Å into the 4H-SiC from interface 1", "bonds_angstrom": {"H284": 1.791, "C92": 1.84, "C94": 1.853, "C91": 1.855}, "iao_charge": 1.11, "Si 2p shift, eV": {"HSE06": 1.12, "r²SCAN": 1.06, "PBEsol": 0.99}, "parts_of_PBEsol's_shift_eV": {"initial_state": 1.06, "final_state": -0.07}, "change_eV": {"HSE06": 1.22, "r²SCAN": 1.16, "PBEsol": 1.08}, "parts_of_PBEsol's_change_eV": {"initial_state": 1.15, "final_state": -0.07}, "size_check_eV": 0.02}], "near_atoms_angstrom": {"H284": [0.0, 0.0, 0.0], "C122": [-0.62, 0.65, 0.64], "Si107": [-0.76, 0.79, -1.42], "Si136": [-1.18, -1.03, 1.43], "Si139": [1.04, 1.28, 1.37], "C131": [0.11, -2.21, 0.72], "C125": [2.26, 0.02, 0.68], "C91": [-1.17, -0.96, -1.88], "C94": [0.98, 1.27, -1.87], "Si116": [0.11, -2.2, -1.21], "Si110": [2.26, 0.03, -1.22], "Si147": [1.84, -1.72, 1.32], "Si137": [-2.02, 2.0, 0.93], "C102": [1.82, -1.7, -1.84], "C121": [-2.85, -1.45, 0.69], "C127": [1.42, 2.99, 0.7], "Si106": [-2.87, -1.45, -1.22]}, "PBEsol's initial-state changes of the near atoms' lines, with no hole, eV": {"C122 1s": 1.64, "Si107 2p": 1.15, "Si136 2p": 0.61, "Si139 2p": 0.57, "C131 1s": 0.48, "C125 1s": 0.47, "C91 1s": 0.58, "C94 1s": 0.58, "Si116 2p": 0.45, "Si110 2p": 0.44, "Si147 2p": 0.39, "Si137 2p": 1.05, "C102 1s": 0.37, "C121 1s": 0.43, "C127 1s": 0.41, "Si106 2p": 0.39}}, {"charge": "−1", "net_spin_moment_mu_B": 0, "Fermi levels at which our DFT code's HSE06 has it lowest of the charges that stayed at the defect, in eV over the valence edge of 4H-SiC where that layer comes nearest, in a gap of 3.13 eV": [1.97, 3.13], "place": "2.5 Å into the 4H-SiC from interface 1", "new_bonds_angstrom": {"Si136–H284": 1.74, "Si172–H284": 1.83}, "atoms_with_a_hole": [{"atom": "C122", "which": "3.7 Å from the defect's centre", "place": "3.9 Å into the 4H-SiC from interface 1", "bonds_angstrom": {"Si107": 1.85, "Si137": 1.861, "Si139": 1.875, "Si136": 1.973}, "iao_charge": -1.09, "C 1s shift, eV": {"HSE06": -0.83, "r²SCAN": -0.82, "PBEsol": -0.77}, "parts_of_PBEsol's_shift_eV": {"initial_state": -0.77, "final_state": 0.0}, "change_eV": {"HSE06": -0.61, "r²SCAN": -0.6, "PBEsol": -0.56}, "parts_of_PBEsol's_change_eV": {"initial_state": -0.53, "final_state": -0.03}, "size_check_eV": -0.01}, {"atom": "Si136", "which": "bonded to the added H", "place": "3.1 Å into the 4H-SiC from interface 1", "bonds_angstrom": {"H284": 1.737, "C121": 1.9, "C131": 1.903, "C122": 1.973, "C151": 2.0}, "iao_charge": 1.04, "Si 2p shift, eV": {"HSE06": -0.4, "r²SCAN": -0.4, "PBEsol": -0.38}, "parts_of_PBEsol's_shift_eV": {"initial_state": -0.3, "final_state": -0.08}, "change_eV": {"HSE06": -0.61, "r²SCAN": -0.6, "PBEsol": -0.57}, "parts_of_PBEsol's_change_eV": {"initial_state": -0.52, "final_state": -0.05}, "size_check_eV": -0.01}, {"atom": "Si107", "which": "4.8 Å from the defect's centre", "place": "5.8 Å into the 4H-SiC from interface 1", "bonds_angstrom": {"C122": 1.85, "C91": 1.875, "C94": 1.882, "C92": 1.912}, "iao_charge": 1.05, "Si 2p shift, eV": {"HSE06": -0.48, "r²SCAN": -0.48, "PBEsol": -0.45}, "parts_of_PBEsol's_shift_eV": {"initial_state": -0.46, "final_state": 0.01}, "change_eV": {"HSE06": -0.38, "r²SCAN": -0.38, "PBEsol": -0.36}, "parts_of_PBEsol's_change_eV": {"initial_state": -0.36, "final_state": 0.0}, "size_check_eV": -0.01}], "near_atoms_angstrom": {"H284": [0.0, 0.0, 0.0], "Si136": [0.4, 1.57, -0.61], "Si172": [-0.02, -0.07, 1.83], "Si150": [-1.65, -0.5, -0.65], "Si141": [1.21, -1.27, -0.65], "C165": [-1.77, -0.5, 1.26], "C131": [1.74, 0.43, -1.33], "C156": [1.26, -1.36, 1.24], "C121": [-1.31, 1.22, -1.36], "C151": [0.43, 1.74, 1.38], "C124": [-0.46, -1.82, -1.32], "Si174": [2.95, -0.83, 1.78], "Si167": [2.16, 2.18, 1.85], "Si179": [-2.17, -2.22, 1.8], "Si147": [3.41, 0.92, -0.7], "Si144": [-2.56, 2.43, -0.73], "Si180": [-3.04, 0.75, 1.79], "C122": [0.87, 3.32, -1.4], "Si107": [0.87, 3.35, -3.25]}, "PBEsol's initial-state changes of the near atoms' lines, with no hole, eV": {"Si136 2p": -0.52, "Si172 2p": -0.54, "Si150 2p": -0.48, "Si141 2p": -0.46, "C165 1s": -0.61, "C131 1s": -0.63, "C156 1s": -0.57, "C121 1s": -0.63, "C151 1s": -0.62, "C124 1s": -0.53, "Si174 2p": -0.41, "Si167 2p": -0.44, "Si179 2p": -0.43, "Si147 2p": -0.41, "Si144 2p": -0.42, "Si180 2p": -0.44}}], "agreement_of_the_functionals_on_the_changes": {"margin": 0.1, "all methods": {"on_each_atom's_sign": {"agree": 6, "disagree": 0}, "on_each_pair's_order": {"agree": 14, "disagree": 0, "too_close_to_tell": 1}}, "r²SCAN against HSE06": {"on_each_atom's_sign": {"agree": 6, "disagree": 0}, "on_each_pair's_order": {"agree": 14, "disagree": 0, "too_close_to_tell": 1}, "mean_difference": -0.00833, "mean_absolute_difference_as_percent_of_the_mean_size": 1.7, "mean_absolute_difference_in_changes_between_atoms_as_percent_of_their_mean_size": 2.2}, "PBEsol against HSE06": {"on_each_atom's_sign": {"agree": 6, "disagree": 0}, "on_each_pair's_order": {"agree": 14, "disagree": 0, "too_close_to_tell": 1}, "mean_difference": -0.04, "mean_absolute_difference_as_percent_of_the_mean_size": 8.8, "mean_absolute_difference_in_changes_between_atoms_as_percent_of_their_mean_size": 8.8}}, "median minutes for one hole on 32 CPUs, with each functional starting from the last one's orbitals": {"PBEsol": 3.2, "r²SCAN": 3.8, "HSE06": 20.5}, "run_times": ["single points of the ground state in VASP, in PBEsol, then r²SCAN, then HSE06, 3 runs (283 to 284 atoms): 2,145 to 2,639 s each on 32 vCPUs (AMD EPYC).", "single points with a core hole in VASP, in PBEsol, then r²SCAN, then HSE06, 14 runs (283 to 284 atoms): 1,178 to 2,033 s each on 32 vCPUs (AMD EPYC, Intel Xeon)."]}